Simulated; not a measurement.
{"formula": "CuIn2PSe2", "space_group": "I-4m2", "property": "piezoelectric response", "method": {"name": "r²SCAN+rVV10, from the Berry phases and stresses of strained cells, the Born charges and the vibrations at Γ, at 0 K, with the response to a field in r²SCAN", "program": "dft", "known_error": "In our tests of r²SCAN on three crystals like wurtzite, d₃₃ was 2 to 20% from the measured one, and a soft crystal's coefficients, or those whose electrons' and atoms' parts largely cancel, can be much further off."}, "notes": ["The coefficients are the independent ones of one domain, in Voigt's notation, with x along a and y in the plane of a and b. e is for a held strain, and d for a free crystal.", "The remaining notes are on the crystal's structure and ground state.", "r²SCAN+rVV10 puts Cu's and Ag's filled d levels too high, so such a compound's gap is typically 0.6 to 1.1 eV too narrow, and can close."], "caution": "Some of these results are doubtful; see the notes after them.", "structure": {"cell": {"a": 4.131, "c": 17.335}, "sites": [["Cu", "2a", 0, 0, 0], ["In", "4e", 0, 0, 0.3352], ["P", "2c", 0, 0.5, 0.25], ["Se", "4f", 0, 0.5, 0.5722]], "relaxed_in": "r²SCAN+rVV10", "starting_structure": "a calculated one, made by putting other elements into a structure from the Materials Project or the Crystallography Open Database and relaxing it with the learned potential PET-OMat"}, "values": {"largest_longitudinal_e_C_per_m2": null, "largest_longitudinal_d_pC_per_N": null, "largest_shear_d_pC_per_N": null, "size_of_hydrostatic_d_pC_per_N": null, "largest_longitudinal_g_mV_m_per_N": null, "largest_thickness_coupling_k2_percent": null, "largest_shear_thickness_coupling_k2_percent": null, "largest_clamped_film_e31f_C_per_m2": null, "largest_harvesting_figure_GPa": null, "e_C_per_m2": null, "d_pC_per_N": null}, "ground_state": {"method": "r²SCAN+rVV10", "program": "dft", "energy_above_hull_meV_per_atom": 12, "magnetic_order": "none"}, "notes_on_the_results": {"notes": ["The numbers that follow are only as calculated, and are too unsure to count as results. In r²SCAN+rVV10 the least direct gap is only 0.12 eV, under our limit of 0.3 eV, below which the response to a field may not be converged.", "Piezoelectric stress coefficients, with x along a and y in the plane of a and b: e₁₅ = 0.13 and e₃₁ = 0.06 C/m². Strain coefficients, for a free crystal, as calculated but too unsure to count: d₁₅ = 3.8 and d₃₁ = 0.8 pC/N.", "Elastic constants, with the atoms free and no field: C₁₁ = 111, C₁₂ = 34.8, C₁₃ = 55.7, C₃₃ = 86.1, C₄₄ = 35.3 and C₆₆ = 15.9 GPa.", "The longitudinal e is largest in size along (x, y, z) = (0.82, 0.00, 0.58), at +0.13 C/m². Of that, −0.83 comes from the electrons with the atoms held, and +0.96 from the atoms' shifts.", "A plate's most nearly longitudinal thickness vibration has a coupling k² of up to 0.1%, with the plate's normal along (x, y, z) = (0.81, 0.00, 0.58). Along it, the static permittivity with the cell held is 14.8, and the stiffness against stretching is 115 GPa. A shear thickness vibration's k² is up to 0.4%, with the normal along a. Its motion is along (x, y, z) = (0.00, 0.00, 1.00), with an e of 0.13 C/m² in size and a stiffness at zero field of 35.3 GPa. The static permittivity along that normal is 15.0.", "In a film that its substrate holds in the plane, the transverse coefficient e₃₁,f, which is the charge on its faces for a stretch in the plane, is up to 0.13 C/m² in size, with the film's normal along the lattice's [110]. With that normal, e₃₁,f is −0.13 C/m² for a stretch along (x, y, z) = (−0.50, 0.50, 0.71), against +0.13 for one across that. Of the −0.13, +0.74 comes from the electrons with the atoms held, and −0.87 from the atoms' shifts. The harvesting figure e₃₁,f²/ε is up to 0.1 GPa, with the normal along the lattice's [110], where the film's relative permittivity is 15.0.", "In size, the largest longitudinal d is 1.8 pC/N, along (x, y, z) = (0.82, 0.00, 0.58). The largest voltage coefficient g of a plate with electrodes on its faces, which is d over the free crystal's permittivity, both along its normal, is 13.3 mV m/N, along (x, y, z) = (0.81, 0.00, 0.58). The largest shear coefficient of any cut is 3.8 pC/N in size, with the field along a, and the shear in a plane that contains the field. The crystal isn't polar, so an equal pressure on all sides gives no polarisation.", "The electrons' and the atoms' parts largely cancel, so e and the figures that follow from it are rough."]}, "run_times": {"this_property": ["r²SCAN+rVV10 finite-difference Γ-point phonons with their ground state (6 atoms, 243 k-points): 38 s on 16 vCPUs (AMD EPYC).", "r²SCAN DFPT permittivity and Born charges with their ground state (6 atoms, 243 k-points, 6,561-point k-mesh for the density and further k-points of its own for the field's response): 49 s on 16 vCPUs (AMD EPYC).", "r²SCAN+rVV10 single point with Berry-phase polarisation (6 atoms, 11×11×11 k-mesh): 1.9 min on 4 vCPUs (AMD EPYC).", "r²SCAN+rVV10 single point with Berry-phase polarisation, 4 runs (6 atoms, 11×11×11 k-mesh): 49 to 74 s each on 16 vCPUs (AMD EPYC), summing to 4.0 min.", "Together these used 96 vCPU-minutes."]}}